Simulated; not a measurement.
{"formula": "SrPO3F", "space_group": "P2_1/c", "property": "band gap under pressure", "method": {"name": "r²SCAN, from cells of slightly less and more volume with the shape and atoms relaxed, at 0 K", "program": "dft", "known_error": "In our tests of r²SCAN on nine mostly stiff crystals without moments, the gap's dE/d ln V was on average 1.0 eV from the measured one and its dE/dP 7 meV per GPa, though a soft crystal's error per GPa can be many times that."}, "notes": ["The remaining notes are on the crystal's structure and ground state.", "The gap in r²SCAN is typically 20 to 30% too narrow, by our tests."], "values": {"gap_slope_with_pressure_meV_per_GPa": 94.5, "gap_slope_with_log_volume_eV": -5.28, "least_direct_gap_slope_with_log_volume_eV": -5.59, "hydrostatic_bulk_modulus_GPa": 55.9}, "structure": {"cell": {"a": 6.707, "b": 7.118, "c": 8.724, "beta": 128.26}, "sites": [["Sr", "4e", 0.1651, 0.1376, 0.271], ["P", "4e", 0.2839, 0.6451, 0.1799], ["O", "4e", 0.1152, 0.6831, 0.6172], ["O", "4e", 0.1985, 0.0136, 0.741], ["O", "4e", 0.3529, 0.5994, 0.0494], ["F", "4e", 0.4419, 0.2042, 0.1224]], "relaxed_in": "r²SCAN", "starting_structure": "a calculated one from the Materials Cloud three-dimensional crystals database, as copied in the data set Massive Atomic Diversity"}, "ground_state": {"method": "r²SCAN", "program": "dft", "energy_above_hull_meV_per_atom": 0, "band_gap_eV": 6.32, "magnetic_order": "none"}, "notes_on_the_results": {"notes": ["With 2% less and more volume (steps of 0.02 in ln V), and the shape and atoms relaxed, the pressure changes by +1.18 and −1.06 GPa, which is a bulk modulus of 55.9 GPa. Each 1% of volume changes a by 0.33%, b by 0.22% and c by 0.22%, and the angles too.", "The r²SCAN gap changes by +106 meV when squeezed and by −105 meV when stretched, so dE/d ln V is −5.28 eV and dE/dP is 94.5 meV per GPa.", "The least direct gap changes by +113 meV when squeezed and by −111 meV when stretched, so its dE/d ln V is −5.59 eV and its dE/dP is 99.9 meV per GPa."]}, "run_times": {"this_property": ["r²SCAN relaxation in a fixed cell, 9 runs (24 atoms, 126 k-points): from 18 s (3 steps) to 36 s (6 steps) on 16 vCPUs (AMD EPYC), summing to 3.8 min.", "r²SCAN single point with band energies, 3 runs (24 atoms, 36 k-points, bands at 56 k-points): 9 to 14 s each on 16 vCPUs (AMD EPYC), summing to 35 s.", "Together these used 70 vCPU-minutes."]}}